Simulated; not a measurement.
{"formula": "PdPt3Sb2", "space_group": "C2/m", "property": "plasma frequency and Fermi velocity", "method": {"name": "r²SCAN", "program": "The DFT code and BoltzTraP2 26.3.1", "known_error": "In our tests on 28 metals, its plasma frequencies missed the measured ones by 13% in the median and were mostly too high, most of all in the magnets Fe and FeSn, at 1.7 and 2.6 times the measured."}, "notes": ["BoltzTraP2 interpolated the bands from 5878 irreducible k-points. The sums over the Fermi surface are at 300 K, without spin–orbit coupling. The plasma frequency is Drude's, unscreened. All electrons are taken to have one mean free path λ, which isn't calculated. Correlations that make electrons heavier are left out."], "values": {"plasma_frequency_eV": 3.64, "rms_fermi_velocity_1e5_m_per_s": 5.33, "resistivity_times_mean_free_path_1e-16_ohm_m2": 21.4, "lowest_plasma_frequency_eV": 2.72, "highest_plasma_frequency_eV": 4.59, "resistivity_times_mean_free_path_along_best_axis_1e-16_ohm_m2": 13.8, "resistivity_times_mean_free_path_along_worst_axis_1e-16_ohm_m2": 35.7}, "structure": {"cell": {"a": 15.998, "b": 4.079, "c": 6.751, "beta": 97.62}, "sites": [["Pd", "4i", 0.1432, 0, 0.246], ["Pt", "4i", 0.0595, 0, 0.6653], ["Pt", "4i", 0.3289, 0, 0.4663], ["Pt", "4i", 0.3675, 0, 0.0478], ["Sb", "4i", 0.2279, 0, 0.7756], ["Sb", "4i", 0.468, 0, 0.7554]], "relaxed_in": "r²SCAN", "starting_structure": "a calculated one from the Alexandria database"}, "ground_state": {"method": "r²SCAN", "program": "dft", "energy_above_hull_meV_per_atom": 94, "magnetic_order": "none"}, "notes_on_the_results": {"notes": ["The plasma frequency is 4.59 eV at 2° from a, 3.36 along b and 2.72 at 2° from the normal to the ab plane, with a root mean square of 3.64. On their own k-mesh, these sums have 0.33 states per eV and atom at the Fermi level.", "The resistivity times λ is 13.8 × 10⁻¹⁶ Ω m² at 4° from a, 25.4 along b and 35.7 at 4° from the normal to the ab plane, with a harmonic mean of 21.4."]}, "run_times": {"this_property": ["r²SCAN single point with band energies, 15 runs (12 atoms, 200 k-points): from 26 s (bands at 104 k-points) to 83 s (bands at 980 k-points) on 16 vCPUs, summing to 13 min.", "BoltzTraP2, band interpolation and Boltzmann transport, 4 runs (12 atoms, 6 bands): from 6 s (104 irreducible k-points) to 33 s (2,008 irreducible k-points) on 4 vCPUs (Intel Xeon), summing to 52 s.", "BoltzTraP2, band interpolation and Boltzmann transport (12 atoms, 6 bands, 5,878 irreducible k-points): 90 s on 32 vCPUs (Intel Xeon).", "Together these used 4.2 vCPU-hours."]}}